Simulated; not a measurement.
{"formula": "BaRu2P2", "space_group": "I4/mmm", "property": "surface energy and work function", "of": {"face": "(1 0 1)", "termination": "P, with Ru at 0.35 Å beneath it as cut"}, "method": {"name": "r²SCAN on a slab", "program": "dft", "known_error": "In our r²SCAN tests, work functions were 0.2 eV too low on average and up to 0.7 (37 faces of 16 crystals), and five elements' mean surface energies within 21% of measurement; compounds' are untested."}, "notes": ["Those differ slightly, which adds to the error of any difference between the runs, and can by itself fail a check.", "The surface stress is rough: in our test on one face of a metal, it went from 0.8 to 1.9 N/m with the mesh and the thickness.", "The cut breaks 15.4 Ba–P (3.44 Å), 7.7 Ru–P (2.31 Å) and 7.7 Ru–Ru (2.85 Å) bonds per nm², for the two new faces together.", "The slab is bare and stoichiometric. A learned potential (PET-OMat) chose its cut and starting positions, from which r²SCAN relaxed it. A reconstruction may have been missed, and no other thickness was tried."], "values": {"surface_energy_J_per_m2": 1.5, "work_function_eV": 4.21, "tensile_surface_stress_averaged_over_directions_N_per_m": 0.9, "outer_atoms_move_out_from_slab_middle_A": {"P": -0.03}}, "structure": {"cell": {"a": 4.035, "c": 12.237}, "sites": [["Ba", "2a", 0, 0, 0], ["Ru", "4d", 0, 0.5, 0.25], ["P", "4e", 0, 0, 0.3423]], "relaxed_in": "r²SCAN", "starting_structure": "a calculated one from the Materials Project", "slab": {"atoms": 20, "thickness_A": 15.3, "surface_cell": {"a": 4.04, "b": 6.75, "gamma": 107.4}}}, "ground_state": {"method": "r²SCAN", "program": "dft", "energy_above_hull_meV_per_atom": 0, "magnetic_order": "none"}, "notes_on_the_results": {"notes": ["Another cut of this face gives 1.54 J/m²."]}, "run_times": {"this_property": ["The learned potential PET-OMat, first guess at the structure, which DFT may not use (5 atoms): 10 s on 4 vCPUs (AMD EPYC).", "The learned potential PET-OMat, screening and relaxations of candidate slabs, 3 runs (at most 112 atoms): from 36 s (1 face) to 82 s (12 faces) on 16 vCPUs (AMD EPYC), summing to 2.6 min.", "r²SCAN relaxation in a fixed cell, 4 runs (cell with vacuum): from 26 s (20 atoms, 81 k-points, 4 steps) to 45 s (25 atoms, 45 k-points, 5 steps) on 16 vCPUs (AMD EPYC), summing to 2.5 min.", "r²SCAN single point (30 atoms, 100 k-points, cell with vacuum): 70 s on 16 vCPUs (AMD EPYC).", "r²SCAN single point, 5 runs: from 20 s (10 atoms, 1,100 k-points) to 53 s (25 atoms, 98 k-points, cell with vacuum) on 16 vCPUs (AMD EPYC), summing to 3.2 min.", "r²SCAN single point, 2 runs (5 atoms): 55 s (2,254 k-points) and 62 s (1,904 k-points) on 4 vCPUs (AMD EPYC).", "Together these used 2.7 vCPU-hours.", "These runs were for 4 cuts of its faces together."]}}